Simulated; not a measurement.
{"material": "amorphous P₀.₇Si₀.₃O₂.₃₅ on GaN", "family": "amorphous insulators on GaN and silicon carbide", "design": {"channel": "GaN", "host": "P", "guest": "Si", "share": 0.3, "nitrogen": 0}, "what": "one periodic stack of amorphous P₀.₇Si₀.₃O₂.₃₅ and GaN(0001), with two interfaces", "formula": "Ga120H18N120O89P24Si10", "method": "Quenched from the melt with the learned potential PET-MAD, and partly relaxed in r²SCAN with the channel's inner planes held. The barriers use this stack's line-up, HSE06 edges for the channel, and dielectric-dependent PBE0 edges for the vibrating glass. The channel is two mirrored halves, whose backs are capped with hydrogen and face each other across a gap.", "check_against_measurements": {"summary": "Barriers for holes were compared with 18 photoemission values from three groups, mostly of simple oxides on GaN. A change of insulator within one group's values was 0.63 eV off, against 1.03 eV for predicting no change, but among the metal oxides alone it was hardly better than predicting no change. Barriers for electrons failed the same check (1.6 eV off, no better than no change), and oxynitrides, the interface's own dipole and the other properties are unchecked.", "properties": {"barrier for holes": {"bar": "missed, with an error in a change of 0.63 eV, where 0.5 was allowed and predicting no change gives 1.03", "least_change_taken_as_resolved": "0.65 eV"}}, "failed": {"barrier for electrons": "an error in a change of 1.63 eV, against a bar of 0.50 and 1.60 for predicting no change"}}, "known_limit": "Against 12 measured cases on GaN and SiC, ten of this method's conduction edges were within about 0.8 eV, as often high as low. MgO's was about 3 eV too low, and that of an oxide of Al and Ti 1.5 eV too high. So a change in the barrier for electrons between insulators was no better than predicting none.", "caveats": ["By our own rule, a cell is partly crystallised if its cations' strongest Bragg peak is over half a perfect crystal's. Glassy ones have 0.15 to 0.4 of it, and some lie between.", "The hybrid's gaps of these glasses can miss those of real films by about 2 eV either way. Silica's is 9.9 eV against a measured 8.9 (Afanas'ev and Stesmans, 2000), and MgO's barriers on GaN are 2.3 eV for holes and 0.1 for electrons, against a measured 1.2 and 2.8 (Supardan and colleagues, 2019)."], "quench_ps": 13.8, "partly_crystallised": false, "strongest_bragg_peak_of_the_cations": 0.319, "barriers_ev": {"electrons": null, "holes": null}, "r2scan_gap_at_one_k_point_ev": 0.082, "largest_force_left_ev_angstrom": 0.194, "structure_from_learned_potential": {"lattice_angstrom": [[9.567, 5.524, 0.0], [-9.567, 5.524, 0.0], [0.0, 0.0, 50.977]], "sites_fractional": [["Ga", 0.9977, 0.4988, 0.5491], ["Ga", 0.1652, 0.8293, 0.5482], ["Ga", 0.9843, 0.9905, 0.5492], ["Ga", 0.1659, 0.3338, 0.5504], ["Ga", 0.3303, 0.6616, 0.5499], ["Ga", 0.3276, 0.1626, 0.5509], ["Ga", 0.501, 0.499, 0.5471], ["Ga", 0.6676, 0.8358, 0.5529], ["Ga", 0.5029, 0.0003, 0.548], ["Ga", 0.6619, 0.3307, 0.5504], ["Ga", 0.8359, 0.6678, 0.5499], ["Ga", 0.8336, 0.17, 0.549], ["N", 0.1667, 0.6628, 0.5367], ["N", 0.333, 0.9988, 0.5384], ["N", 0.1578, 0.1615, 0.5395], ["N", 0.3327, 0.4971, 0.5373], ["N", 0.4972, 0.8286, 0.5382], ["N", 0.4947, 0.3281, 0.5376], ["N", 0.6697, 0.6713, 0.5388], ["N", 0.8239, 0.0009, 0.5366], ["N", 0.6675, 0.1698, 0.537], ["N", 0.8282, 0.4966, 0.5377], ["N", 0.0002, 0.8335, 0.5367], ["N", 0.0022, 0.3355, 0.5375], ["Ga", 0.167, 0.6658, 0.4988], ["Ga", 0.3333, 0.0001, 0.4993], ["Ga", 0.1654, 0.166, 0.4999], ["Ga", 0.3327, 0.4997, 0.4989], ["Ga", 0.5, 0.8321, 0.4996], ["Ga", 0.4996, 0.332, 0.4992], ["Ga", 0.6682, 0.669, 0.4996], ["Ga", 0.8313, 0.9998, 0.4989], ["Ga", 0.6675, 0.1678, 0.4989], ["Ga", 0.8324, 0.4993, 0.4993], ["Ga", 0.9999, 0.8333, 0.4988], ["Ga", 0.0005, 0.3338, 0.4992], ["N", 0.0, 0.5, 0.4869], ["N", 0.1667, 0.8333, 0.4869], ["N", 0.0, 0.0, 0.4869], ["N", 0.1667, 0.3333, 0.4869], ["N", 0.3333, 0.6667, 0.4869], ["N", 0.3333, 0.1667, 0.4869], ["N", 0.5, 0.5, 0.4869], ["N", 0.6667, 0.8333, 0.4869], ["N", 0.5, 0.0, 0.4869], ["N", 0.6667, 0.3333, 0.4869], ["N", 0.8333, 0.6667, 0.4869], ["N", 0.8333, 0.1667, 0.4869], ["Ga", 0.0, 0.5, 0.4485], ["Ga", 0.1667, 0.8333, 0.4485], ["Ga", 0.0, 0.0, 0.4485], ["Ga", 0.1667, 0.3333, 0.4485], ["Ga", 0.3333, 0.6667, 0.4485], ["Ga", 0.3333, 0.1667, 0.4485], ["Ga", 0.5, 0.5, 0.4485], ["Ga", 0.6667, 0.8333, 0.4485], ["Ga", 0.5, 0.0, 0.4485], ["Ga", 0.6667, 0.3333, 0.4485], ["Ga", 0.8333, 0.6667, 0.4485], ["Ga", 0.8333, 0.1667, 0.4485], ["N", 0.1667, 0.6667, 0.4359], ["N", 0.3333, 1.0, 0.4359], ["N", 0.1667, 0.1667, 0.4359], ["N", 0.3333, 0.5, 0.4359], ["N", 0.5, 0.8333, 0.4359], ["N", 0.5, 0.3333, 0.4359], ["N", 0.6667, 0.6667, 0.4359], ["N", 0.8333, 1.0, 0.4359], ["N", 0.6667, 0.1667, 0.4359], ["N", 0.8333, 0.5, 0.4359], ["N", 0.0, 0.8333, 0.4359], ["N", 1.0, 0.3333, 0.4359], ["Ga", 0.1667, 0.6667, 0.3976], ["Ga", 0.3333, 1.0, 0.3976], ["Ga", 0.1667, 0.1667, 0.3976], ["Ga", 0.3333, 0.5, 0.3976], ["Ga", 0.5, 0.8333, 0.3976], ["Ga", 0.5, 0.3333, 0.3976], ["Ga", 0.6667, 0.6667, 0.3976], ["Ga", 0.8333, 1.0, 0.3976], ["Ga", 0.6667, 0.1667, 0.3976], ["Ga", 0.8333, 0.5, 0.3976], ["Ga", 0.0, 0.8333, 0.3976], ["Ga", 1.0, 0.3333, 0.3976], ["N", 0.0, 0.5, 0.385], ["N", 0.1667, 0.8333, 0.385], ["N", 0.0, 0.0, 0.385], ["N", 0.1667, 0.3333, 0.385], ["N", 0.3333, 0.6667, 0.385], ["N", 0.3333, 0.1667, 0.385], ["N", 0.5, 0.5, 0.385], ["N", 0.6667, 0.8333, 0.385], ["N", 0.5, 0.0, 0.385], ["N", 0.6667, 0.3333, 0.385], ["N", 0.8333, 0.6667, 0.385], ["N", 0.8333, 0.1667, 0.385], ["Ga", 0.0, 0.5, 0.3466], ["Ga", 0.1667, 0.8333, 0.3466], ["Ga", 0.0, 0.0, 0.3466], ["Ga", 0.1667, 0.3333, 0.3466], ["Ga", 0.3333, 0.6667, 0.3466], ["Ga", 0.3333, 0.1667, 0.3466], ["Ga", 0.5, 0.5, 0.3466], ["Ga", 0.6667, 0.8333, 0.3466], ["Ga", 0.5, 0.0, 0.3466], ["Ga", 0.6667, 0.3333, 0.3466], ["Ga", 0.8333, 0.6667, 0.3466], ["Ga", 0.8333, 0.1667, 0.3466], ["N", 0.1667, 0.6667, 0.334], ["N", 0.3333, 1.0, 0.334], ["N", 0.1667, 0.1667, 0.334], ["N", 0.3333, 0.5, 0.334], ["N", 0.5, 0.8333, 0.334], ["N", 0.5, 0.3333, 0.334], ["N", 0.6667, 0.6667, 0.334], ["N", 0.8333, 1.0, 0.334], ["N", 0.6667, 0.1667, 0.334], ["N", 0.8333, 0.5, 0.334], ["N", 0.0, 0.8333, 0.334], ["N", 1.0, 0.3333, 0.334], ["H", 0.3333, 1.0, 0.314], ["H", 0.1667, 0.1667, 0.314], ["H", 0.3333, 0.5, 0.314], ["H", 0.5, 0.8333, 0.314], ["H", 0.6667, 0.6667, 0.314], ["H", 0.6667, 0.1667, 0.314], ["H", 0.8333, 0.5, 0.314], ["H", 0.0, 0.8333, 0.314], ["H", 1.0, 0.3333, 0.314], ["Ga", 0.9988, 0.4926, 0.0007], ["Ga", 0.1708, 0.8306, 0.0022], ["Ga", 0.9981, 0.0077, 0.9987], ["Ga", 0.1692, 0.3335, 0.002], ["Ga", 0.3332, 0.664, 0.0019], ["Ga", 0.328, 0.1577, 0.9997], ["Ga", 0.4966, 0.4966, 1.0], ["Ga", 0.6613, 0.8304, 1.0], ["Ga", 0.5009, 0.9979, 0.9986], ["Ga", 0.6716, 0.3384, 0.9987], ["Ga", 0.8356, 0.666, 0.0023], ["Ga", 0.8332, 0.1663, 0.9999], ["N", 0.1633, 0.6605, 0.013], ["N", 0.3375, 0.9991, 0.0134], ["N", 0.1669, 0.1647, 0.0128], ["N", 0.3355, 0.4991, 0.0148], ["N", 0.4978, 0.8332, 0.013], ["N", 0.4979, 0.3284, 0.0106], ["N", 0.6669, 0.6631, 0.0117], ["N", 0.8287, 0.9958, 0.0126], ["N", 0.6664, 0.1685, 0.0111], ["N", 0.8362, 0.5025, 0.0136], ["N", 0.0016, 0.8379, 0.0103], ["N", 0.0002, 0.3276, 0.0136], ["Ga", 0.166, 0.665, 0.0513], ["Ga", 0.3354, 0.0009, 0.0512], ["Ga", 0.1669, 0.1664, 0.051], ["Ga", 0.3337, 0.4998, 0.0519], ["Ga", 0.4998, 0.834, 0.051], ["Ga", 0.4997, 0.3324, 0.0501], ["Ga", 0.666, 0.6661, 0.0509], ["Ga", 0.8329, 0.9996, 0.0507], ["Ga", 0.6665, 0.1668, 0.0501], ["Ga", 0.8336, 0.4997, 0.0515], ["Ga", 0.0005, 0.835, 0.0507], ["Ga", 0.9999, 0.3322, 0.0514], ["N", 0.0, 0.5, 0.0635], ["N", 0.1667, 0.8333, 0.0635], ["N", 0.0, 0.0, 0.0635], ["N", 0.1667, 0.3333, 0.0635], ["N", 0.3333, 0.6667, 0.0635], ["N", 0.3333, 0.1667, 0.0635], ["N", 0.5, 0.5, 0.0635], ["N", 0.6667, 0.8333, 0.0635], ["N", 0.5, 0.0, 0.0635], ["N", 0.6667, 0.3333, 0.0635], ["N", 0.8333, 0.6667, 0.0635], ["N", 0.8333, 0.1667, 0.0635], ["Ga", 0.0, 0.5, 0.1019], ["Ga", 0.1667, 0.8333, 0.1019], ["Ga", 0.0, 0.0, 0.1019], ["Ga", 0.1667, 0.3333, 0.1019], ["Ga", 0.3333, 0.6667, 0.1019], ["Ga", 0.3333, 0.1667, 0.1019], ["Ga", 0.5, 0.5, 0.1019], ["Ga", 0.6667, 0.8333, 0.1019], ["Ga", 0.5, 0.0, 0.1019], ["Ga", 0.6667, 0.3333, 0.1019], ["Ga", 0.8333, 0.6667, 0.1019], ["Ga", 0.8333, 0.1667, 0.1019], ["N", 0.1667, 0.6667, 0.1145], ["N", 0.3333, 1.0, 0.1145], ["N", 0.1667, 0.1667, 0.1145], ["N", 0.3333, 0.5, 0.1145], ["N", 0.5, 0.8333, 0.1145], ["N", 0.5, 0.3333, 0.1145], ["N", 0.6667, 0.6667, 0.1145], ["N", 0.8333, 1.0, 0.1145], ["N", 0.6667, 0.1667, 0.1145], ["N", 0.8333, 0.5, 0.1145], ["N", 0.0, 0.8333, 0.1145], ["N", 1.0, 0.3333, 0.1145], ["Ga", 0.1667, 0.6667, 0.1528], ["Ga", 0.3333, 1.0, 0.1528], ["Ga", 0.1667, 0.1667, 0.1528], ["Ga", 0.3333, 0.5, 0.1528], ["Ga", 0.5, 0.8333, 0.1528], ["Ga", 0.5, 0.3333, 0.1528], ["Ga", 0.6667, 0.6667, 0.1528], ["Ga", 0.8333, 1.0, 0.1528], ["Ga", 0.6667, 0.1667, 0.1528], ["Ga", 0.8333, 0.5, 0.1528], ["Ga", 0.0, 0.8333, 0.1528], ["Ga", 1.0, 0.3333, 0.1528], ["N", 0.0, 0.5, 0.1654], ["N", 0.1667, 0.8333, 0.1654], ["N", 0.0, 0.0, 0.1654], ["N", 0.1667, 0.3333, 0.1654], ["N", 0.3333, 0.6667, 0.1654], ["N", 0.3333, 0.1667, 0.1654], ["N", 0.5, 0.5, 0.1654], ["N", 0.6667, 0.8333, 0.1654], ["N", 0.5, 0.0, 0.1654], ["N", 0.6667, 0.3333, 0.1654], ["N", 0.8333, 0.6667, 0.1654], ["N", 0.8333, 0.1667, 0.1654], ["Ga", 0.0, 0.5, 0.2038], ["Ga", 0.1667, 0.8333, 0.2038], ["Ga", 0.0, 0.0, 0.2038], ["Ga", 0.1667, 0.3333, 0.2038], ["Ga", 0.3333, 0.6667, 0.2038], ["Ga", 0.3333, 0.1667, 0.2038], ["Ga", 0.5, 0.5, 0.2038], ["Ga", 0.6667, 0.8333, 0.2038], ["Ga", 0.5, 0.0, 0.2038], ["Ga", 0.6667, 0.3333, 0.2038], ["Ga", 0.8333, 0.6667, 0.2038], ["Ga", 0.8333, 0.1667, 0.2038], ["N", 0.1667, 0.6667, 0.2163], ["N", 0.3333, 1.0, 0.2163], ["N", 0.1667, 0.1667, 0.2163], ["N", 0.3333, 0.5, 0.2163], ["N", 0.5, 0.8333, 0.2163], ["N", 0.5, 0.3333, 0.2163], ["N", 0.6667, 0.6667, 0.2163], ["N", 0.8333, 1.0, 0.2163], ["N", 0.6667, 0.1667, 0.2163], ["N", 0.8333, 0.5, 0.2163], ["N", 0.0, 0.8333, 0.2163], ["N", 1.0, 0.3333, 0.2163], ["H", 0.3333, 1.0, 0.2364], ["H", 0.1667, 0.1667, 0.2364], ["H", 0.3333, 0.5, 0.2364], ["H", 0.5, 0.8333, 0.2364], ["H", 0.6667, 0.6667, 0.2364], ["H", 0.6667, 0.1667, 0.2364], ["H", 0.8333, 0.5, 0.2364], ["H", 0.0, 0.8333, 0.2364], ["H", 1.0, 0.3333, 0.2364], ["P", 0.3265, 0.4971, 0.9566], ["P", 0.0807, 0.2318, 0.8986], ["O", 0.3128, 0.3148, 0.6879], ["O", 0.4759, 0.8966, 0.625], ["O", 0.9013, 0.7106, 0.9063], ["O", 0.3799, 0.4966, 0.6211], ["O", 0.6789, 0.476, 0.8253], ["O", 0.0372, 0.5254, 0.805], ["O", 0.2173, 0.8388, 0.9674], ["O", 0.1952, 0.968, 0.7015], ["P", 0.4326, 0.8138, 0.8886], ["Si", 0.9426, 0.7485, 0.9365], ["O", 0.6357, 0.7145, 0.9157], ["O", 0.7101, 0.4011, 0.9646], ["O", 0.0628, 0.6378, 0.7624], ["O", 0.8582, 0.8423, 0.6318], ["O", 0.3433, 0.6451, 0.8885], ["O", 0.1995, 0.3617, 0.9663], ["O", 0.876, 0.6644, 0.5854], ["Si", 0.6587, 0.7515, 0.8846], ["O", 0.6539, 0.7468, 0.6654], ["P", 0.039, 0.8469, 0.6961], ["O", 0.8258, 0.7688, 0.9523], ["O", 0.6225, 0.8062, 0.9653], ["O", 0.8457, 0.3932, 0.7695], ["O", 0.1535, 0.6034, 0.9215], ["Si", 0.9408, 0.952, 0.6084], ["O", 0.2467, 0.1833, 0.6333], ["O", 0.8682, 0.6657, 0.8592], ["Si", 0.3099, 0.6741, 0.6959], ["P", 0.8531, 0.4548, 0.9496], ["O", 0.5968, 0.8216, 0.589], ["O", 0.1861, 0.3627, 0.5874], ["O", 0.4077, 0.9857, 0.6668], ["O", 0.9979, 0.0647, 0.964], ["O", 0.9367, 0.6268, 0.9552], ["P", 0.2241, 0.54, 0.9081], ["O", 0.3416, 0.9873, 0.9281], ["O", 0.8722, 0.9109, 0.5796], ["Si", 0.7131, 0.811, 0.941], ["O", 0.3095, 0.1385, 0.7408], ["O", 0.3212, 0.1631, 0.5867], ["O", 0.5698, 0.1782, 0.6301], ["O", 0.5218, 0.5036, 0.5831], ["O", 0.9682, 0.1056, 0.6164], ["O", 0.8086, 0.9721, 0.9299], ["O", 0.3231, 0.6259, 0.9667], ["P", 0.4947, 0.9995, 0.9325], ["O", 0.6474, 0.0729, 0.6869], ["O", 0.1375, 0.4023, 0.8931], ["O", 0.8062, 0.6316, 0.6573], ["P", 0.637, 0.3234, 0.6158], ["O", 0.3477, 0.5524, 0.7002], ["O", 0.5752, 0.8335, 0.8777], ["O", 0.3748, 0.8866, 0.8747], ["O", 0.606, 0.1181, 0.9191], ["O", 0.818, 0.139, 0.9641], ["P", 0.7221, 0.5734, 0.799], ["P", 0.2368, 0.3856, 0.6972], ["O", 0.3233, 0.5038, 0.9263], ["O", 0.9014, 0.2783, 0.6328], ["P", 0.2546, 0.4951, 0.6039], ["O", 0.5513, 0.0213, 0.5834], ["O", 0.7703, 0.4314, 0.6261], ["O", 0.1921, 0.6538, 0.7173], ["P", 0.9082, 0.1037, 0.9466], ["O", 0.5174, 0.3683, 0.6227], ["O", 0.4621, 0.4979, 0.9641], ["Si", 0.1261, 0.7228, 0.7356], ["O", 0.0811, 0.8965, 0.8746], ["O", 0.9815, 0.5104, 0.6613], ["O", 0.3071, 0.995, 0.6206], ["O", 0.0627, 0.7727, 0.6716], ["O", 0.021, 0.6849, 0.6241], ["O", 0.8829, 0.6142, 0.7938], ["P", 0.2331, 0.9581, 0.9498], ["P", 0.8724, 0.1711, 0.6135], ["O", 0.9913, 0.2217, 0.9273], ["Si", 0.4426, 0.0191, 0.6364], ["P", 0.9367, 0.7933, 0.8791], ["P", 0.7396, 0.7194, 0.6478], ["O", 0.9474, 0.4223, 0.9675], ["O", 0.645, 0.6288, 0.6225], ["P", 0.2457, 0.0924, 0.6126], ["O", 0.9362, 0.8894, 0.6918], ["O", 0.7217, 0.0311, 0.6183], ["P", 0.9449, 0.5267, 0.7806], ["O", 0.1271, 0.378, 0.7831], ["O", 0.4614, 0.8506, 0.9197], ["O", 0.1608, 0.4981, 0.6253], ["O", 0.2475, 0.8818, 0.7429], ["O", 0.0075, 0.7399, 0.7193], ["O", 0.8268, 0.8469, 0.8789], ["O", 0.2721, 0.0916, 0.965], ["Si", 0.7206, 0.6138, 0.8442], ["O", 0.9757, 0.1564, 0.8785], ["O", 0.4415, 0.0484, 0.7138], ["Si", 0.1225, 0.501, 0.6571], ["P", 0.0071, 0.6606, 0.5944], ["O", 0.5027, 0.9856, 0.9623], ["P", 0.2981, 0.0211, 0.7267], ["Si", 0.9574, 0.6374, 0.6537], ["O", 0.8662, 0.2038, 0.5844], ["P", 0.5854, 0.9376, 0.6026], ["O", 0.635, 0.5299, 0.776], ["O", 0.4414, 0.8323, 0.6987], ["O", 0.6277, 0.3005, 0.5862], ["O", 0.248, 0.6546, 0.6664], ["O", 0.0949, 0.9734, 0.6039], ["O", 0.0889, 0.8991, 0.9364], ["P", 0.5162, 0.4981, 0.6122], ["O", 0.1975, 0.2139, 0.9071], ["O", 0.997, 0.5228, 0.5855], ["O", 0.1423, 0.7828, 0.5833], ["O", 0.1494, 0.3329, 0.7211], ["P", 0.499, 0.99, 0.6916], ["O", 0.314, 0.6254, 0.5869], ["O", 0.2064, 0.4884, 0.8315], ["O", 0.745, 0.7041, 0.8164], ["P", 0.1321, 0.4537, 0.8068], ["O", 0.1366, 0.3851, 0.6731], ["O", 0.8403, 0.4249, 0.9217], ["O", 0.6121, 0.6178, 0.865]]}, "structure_after_r2scan": {"lattice_angstrom": [[9.567, 5.524, 0.0], [-9.567, 5.524, 0.0], [0.0, 0.0, 50.977]], "sites_fractional": [["Ga", 0.9985, 0.4998, 0.5496], ["Ga", 0.1665, 0.8299, 0.5486], ["Ga", 0.9849, 0.9904, 0.5495], ["Ga", 0.1664, 0.3353, 0.5509], ["Ga", 0.332, 0.6628, 0.5499], ["Ga", 0.3287, 0.1621, 0.5513], ["Ga", 0.503, 0.5007, 0.5486], ["Ga", 0.6705, 0.8374, 0.5538], ["Ga", 0.5031, 0.0005, 0.548], ["Ga", 0.6631, 0.3309, 0.5509], ["Ga", 0.8366, 0.6683, 0.5505], ["Ga", 0.834, 0.1699, 0.5488], ["N", 0.1677, 0.6633, 0.5367], ["N", 0.3335, 0.9987, 0.538], ["N", 0.1591, 0.1625, 0.54], ["N", 0.3347, 0.4975, 0.5376], ["N", 0.4993, 0.8293, 0.5383], ["N", 0.4956, 0.3294, 0.5382], ["N", 0.671, 0.6722, 0.539], ["N", 0.8255, 0.0013, 0.5365], ["N", 0.6681, 0.1703, 0.5369], ["N", 0.829, 0.4973, 0.5379], ["N", 0.0014, 0.8337, 0.5369], ["N", 0.0029, 0.3367, 0.5376], ["Ga", 0.167, 0.666, 0.499], ["Ga", 0.3333, 0.9999, 0.4994], ["Ga", 0.1654, 0.1661, 0.5002], ["Ga", 0.3333, 0.4998, 0.4993], ["Ga", 0.5004, 0.8322, 0.4998], ["Ga", 0.4997, 0.3324, 0.4996], ["Ga", 0.6683, 0.6691, 0.5], ["Ga", 0.8312, 0.9996, 0.499], ["Ga", 0.6675, 0.168, 0.499], ["Ga", 0.8324, 0.4994, 0.4996], ["Ga", 0.0, 0.8332, 0.4991], ["Ga", 0.0007, 0.3342, 0.4993], ["N", 0.0, 0.5, 0.4869], ["N", 0.1667, 0.8333, 0.4869], ["N", 0.0, 0.0, 0.4869], ["N", 0.1667, 0.3333, 0.4869], ["N", 0.3333, 0.6667, 0.4869], ["N", 0.3333, 0.1667, 0.4869], ["N", 0.5, 0.5, 0.4869], ["N", 0.6667, 0.8333, 0.4869], ["N", 0.5, 0.0, 0.4869], ["N", 0.6667, 0.3333, 0.4869], ["N", 0.8333, 0.6667, 0.4869], ["N", 0.8333, 0.1667, 0.4869], ["Ga", 0.0, 0.5, 0.4485], ["Ga", 0.1667, 0.8333, 0.4485], ["Ga", 0.0, 0.0, 0.4485], ["Ga", 0.1667, 0.3333, 0.4485], ["Ga", 0.3333, 0.6667, 0.4485], ["Ga", 0.3333, 0.1667, 0.4485], ["Ga", 0.5, 0.5, 0.4485], ["Ga", 0.6667, 0.8333, 0.4485], ["Ga", 0.5, 0.0, 0.4485], ["Ga", 0.6667, 0.3333, 0.4485], ["Ga", 0.8333, 0.6667, 0.4485], ["Ga", 0.8333, 0.1667, 0.4485], ["N", 0.1667, 0.6667, 0.4359], ["N", 0.3333, 1.0, 0.4359], ["N", 0.1667, 0.1667, 0.4359], ["N", 0.3333, 0.5, 0.4359], ["N", 0.5, 0.8333, 0.4359], ["N", 0.5, 0.3333, 0.4359], ["N", 0.6667, 0.6667, 0.4359], ["N", 0.8333, 1.0, 0.4359], ["N", 0.6667, 0.1667, 0.4359], ["N", 0.8333, 0.5, 0.4359], ["N", 0.0, 0.8333, 0.4359], ["N", 1.0, 0.3333, 0.4359], ["Ga", 0.1667, 0.6667, 0.3976], ["Ga", 0.3333, 1.0, 0.3976], ["Ga", 0.1667, 0.1667, 0.3976], ["Ga", 0.3333, 0.5, 0.3976], ["Ga", 0.5, 0.8333, 0.3976], ["Ga", 0.5, 0.3333, 0.3976], ["Ga", 0.6667, 0.6667, 0.3976], ["Ga", 0.8333, 1.0, 0.3976], ["Ga", 0.6667, 0.1667, 0.3976], ["Ga", 0.8333, 0.5, 0.3976], ["Ga", 0.0, 0.8333, 0.3976], ["Ga", 1.0, 0.3333, 0.3976], ["N", 0.0, 0.5, 0.385], ["N", 0.1667, 0.8333, 0.385], ["N", 0.0, 0.0, 0.385], ["N", 0.1667, 0.3333, 0.385], ["N", 0.3333, 0.6667, 0.385], ["N", 0.3333, 0.1667, 0.385], ["N", 0.5, 0.5, 0.385], ["N", 0.6667, 0.8333, 0.385], ["N", 0.5, 0.0, 0.385], ["N", 0.6667, 0.3333, 0.385], ["N", 0.8333, 0.6667, 0.385], ["N", 0.8333, 0.1667, 0.385], ["Ga", 0.0, 0.5, 0.3466], ["Ga", 0.1667, 0.8333, 0.3466], ["Ga", 0.0, 0.0, 0.3466], ["Ga", 0.1667, 0.3333, 0.3466], ["Ga", 0.3333, 0.6667, 0.3466], ["Ga", 0.3333, 0.1667, 0.3466], ["Ga", 0.5, 0.5, 0.3466], ["Ga", 0.6667, 0.8333, 0.3466], ["Ga", 0.5, 0.0, 0.3466], ["Ga", 0.6667, 0.3333, 0.3466], ["Ga", 0.8333, 0.6667, 0.3466], ["Ga", 0.8333, 0.1667, 0.3466], ["N", 0.1667, 0.6667, 0.334], ["N", 0.3333, 1.0, 0.334], ["N", 0.1667, 0.1667, 0.334], ["N", 0.3333, 0.5, 0.334], ["N", 0.5, 0.8333, 0.334], ["N", 0.5, 0.3333, 0.334], ["N", 0.6667, 0.6667, 0.334], ["N", 0.8333, 1.0, 0.334], ["N", 0.6667, 0.1667, 0.334], ["N", 0.8333, 0.5, 0.334], ["N", 0.0, 0.8333, 0.334], ["N", 1.0, 0.3333, 0.334], ["H", 0.3333, 1.0, 0.314], ["H", 0.1667, 0.1667, 0.314], ["H", 0.3333, 0.5, 0.314], ["H", 0.5, 0.8333, 0.314], ["H", 0.6667, 0.6667, 0.314], ["H", 0.6667, 0.1667, 0.314], ["H", 0.8333, 0.5, 0.314], ["H", 0.0, 0.8333, 0.314], ["H", 1.0, 0.3333, 0.314], ["Ga", 0.9997, 0.4959, 0.0012], ["Ga", 0.1714, 0.8333, 0.0023], ["Ga", 0.9983, 0.0117, 0.9982], ["Ga", 0.1708, 0.3368, 0.0014], ["Ga", 0.3338, 0.6669, 0.0025], ["Ga", 0.3276, 0.159, 0.0001], ["Ga", 0.4983, 0.4999, 0.9998], ["Ga", 0.6618, 0.8321, 0.9999], ["Ga", 0.5011, 0.9998, 0.9987], ["Ga", 0.6711, 0.3377, 0.9996], ["Ga", 0.8397, 0.6671, 0.999], ["Ga", 0.8327, 0.1677, 0.0005], ["N", 0.1642, 0.6636, 0.0134], ["N", 0.3381, 0.001, 0.0136], ["N", 0.1671, 0.1679, 0.0127], ["N", 0.3369, 0.5014, 0.0148], ["N", 0.4987, 0.8356, 0.0133], ["N", 0.4979, 0.3304, 0.0105], ["N", 0.6707, 0.6657, 0.0108], ["N", 0.8294, 0.9981, 0.0126], ["N", 0.666, 0.1687, 0.0119], ["N", 0.8362, 0.504, 0.0136], ["N", 0.0019, 0.8406, 0.01], ["N", 0.0015, 0.3307, 0.0133], ["Ga", 0.1661, 0.6656, 0.0514], ["Ga", 0.3353, 0.0009, 0.0513], ["Ga", 0.1666, 0.1668, 0.0508], ["Ga", 0.3338, 0.4999, 0.0519], ["Ga", 0.5, 0.8345, 0.0511], ["Ga", 0.4995, 0.3328, 0.0501], ["Ga", 0.6673, 0.6665, 0.0502], ["Ga", 0.8329, 0.9997, 0.0507], ["Ga", 0.6661, 0.1666, 0.0504], ["Ga", 0.8336, 0.5007, 0.0513], ["Ga", 0.9995, 0.8348, 0.0501], ["Ga", 0.0003, 0.3327, 0.0512], ["N", 0.0, 0.5, 0.0635], ["N", 0.1667, 0.8333, 0.0635], ["N", 0.0, 0.0, 0.0635], ["N", 0.1667, 0.3333, 0.0635], ["N", 0.3333, 0.6667, 0.0635], ["N", 0.3333, 0.1667, 0.0635], ["N", 0.5, 0.5, 0.0635], ["N", 0.6667, 0.8333, 0.0635], ["N", 0.5, 0.0, 0.0635], ["N", 0.6667, 0.3333, 0.0635], ["N", 0.8333, 0.6667, 0.0635], ["N", 0.8333, 0.1667, 0.0635], ["Ga", 0.0, 0.5, 0.1019], ["Ga", 0.1667, 0.8333, 0.1019], ["Ga", 0.0, 0.0, 0.1019], ["Ga", 0.1667, 0.3333, 0.1019], ["Ga", 0.3333, 0.6667, 0.1019], ["Ga", 0.3333, 0.1667, 0.1019], ["Ga", 0.5, 0.5, 0.1019], ["Ga", 0.6667, 0.8333, 0.1019], ["Ga", 0.5, 0.0, 0.1019], ["Ga", 0.6667, 0.3333, 0.1019], ["Ga", 0.8333, 0.6667, 0.1019], ["Ga", 0.8333, 0.1667, 0.1019], ["N", 0.1667, 0.6667, 0.1145], ["N", 0.3333, 1.0, 0.1145], ["N", 0.1667, 0.1667, 0.1145], ["N", 0.3333, 0.5, 0.1145], ["N", 0.5, 0.8333, 0.1145], ["N", 0.5, 0.3333, 0.1145], ["N", 0.6667, 0.6667, 0.1145], ["N", 0.8333, 1.0, 0.1145], ["N", 0.6667, 0.1667, 0.1145], ["N", 0.8333, 0.5, 0.1145], ["N", 0.0, 0.8333, 0.1145], ["N", 1.0, 0.3333, 0.1145], ["Ga", 0.1667, 0.6667, 0.1528], ["Ga", 0.3333, 1.0, 0.1528], ["Ga", 0.1667, 0.1667, 0.1528], ["Ga", 0.3333, 0.5, 0.1528], ["Ga", 0.5, 0.8333, 0.1528], ["Ga", 0.5, 0.3333, 0.1528], ["Ga", 0.6667, 0.6667, 0.1528], ["Ga", 0.8333, 1.0, 0.1528], ["Ga", 0.6667, 0.1667, 0.1528], ["Ga", 0.8333, 0.5, 0.1528], ["Ga", 0.0, 0.8333, 0.1528], ["Ga", 1.0, 0.3333, 0.1528], ["N", 0.0, 0.5, 0.1654], ["N", 0.1667, 0.8333, 0.1654], ["N", 0.0, 0.0, 0.1654], ["N", 0.1667, 0.3333, 0.1654], ["N", 0.3333, 0.6667, 0.1654], ["N", 0.3333, 0.1667, 0.1654], ["N", 0.5, 0.5, 0.1654], ["N", 0.6667, 0.8333, 0.1654], ["N", 0.5, 0.0, 0.1654], ["N", 0.6667, 0.3333, 0.1654], ["N", 0.8333, 0.6667, 0.1654], ["N", 0.8333, 0.1667, 0.1654], ["Ga", 0.0, 0.5, 0.2038], ["Ga", 0.1667, 0.8333, 0.2038], ["Ga", 0.0, 0.0, 0.2038], ["Ga", 0.1667, 0.3333, 0.2038], ["Ga", 0.3333, 0.6667, 0.2038], ["Ga", 0.3333, 0.1667, 0.2038], ["Ga", 0.5, 0.5, 0.2038], ["Ga", 0.6667, 0.8333, 0.2038], ["Ga", 0.5, 0.0, 0.2038], ["Ga", 0.6667, 0.3333, 0.2038], ["Ga", 0.8333, 0.6667, 0.2038], ["Ga", 0.8333, 0.1667, 0.2038], ["N", 0.1667, 0.6667, 0.2163], ["N", 0.3333, 1.0, 0.2163], ["N", 0.1667, 0.1667, 0.2163], ["N", 0.3333, 0.5, 0.2163], ["N", 0.5, 0.8333, 0.2163], ["N", 0.5, 0.3333, 0.2163], ["N", 0.6667, 0.6667, 0.2163], ["N", 0.8333, 1.0, 0.2163], ["N", 0.6667, 0.1667, 0.2163], ["N", 0.8333, 0.5, 0.2163], ["N", 0.0, 0.8333, 0.2163], ["N", 1.0, 0.3333, 0.2163], ["H", 0.3333, 1.0, 0.2364], ["H", 0.1667, 0.1667, 0.2364], ["H", 0.3333, 0.5, 0.2364], ["H", 0.5, 0.8333, 0.2364], ["H", 0.6667, 0.6667, 0.2364], ["H", 0.6667, 0.1667, 0.2364], ["H", 0.8333, 0.5, 0.2364], ["H", 0.0, 0.8333, 0.2364], ["H", 1.0, 0.3333, 0.2364], ["P", 0.3328, 0.5093, 0.9564], ["P", 0.0897, 0.2556, 0.8993], ["O", 0.4015, 0.4216, 0.6704], ["O", 0.4687, 0.8981, 0.6246], ["O", 0.8904, 0.7188, 0.9077], ["O", 0.3809, 0.4993, 0.6202], ["O", 0.6845, 0.48, 0.8298], ["O", 0.0473, 0.5456, 0.8053], ["O", 0.2138, 0.84, 0.9673], ["O", 0.2167, 0.9848, 0.7019], ["P", 0.4389, 0.8355, 0.8884], ["Si", 0.9292, 0.7587, 0.9379], ["O", 0.6337, 0.7375, 0.9159], ["O", 0.709, 0.3866, 0.9648], ["O", 0.0581, 0.6599, 0.7629], ["O", 0.8606, 0.8321, 0.6311], ["O", 0.3509, 0.6673, 0.8891], ["O", 0.2068, 0.3726, 0.966], ["O", 0.8805, 0.6667, 0.5858], ["Si", 0.6625, 0.7726, 0.8847], ["O", 0.6748, 0.7628, 0.6679], ["P", 0.0605, 0.8682, 0.6954], ["O", 0.8235, 0.797, 0.9527], ["O", 0.6203, 0.829, 0.9655], ["O", 0.8683, 0.4008, 0.7687], ["O", 0.166, 0.6278, 0.923], ["Si", 0.9375, 0.946, 0.6085], ["O", 0.2378, 0.1961, 0.6295], ["O", 0.8745, 0.6915, 0.8597], ["Si", 0.3121, 0.6747, 0.6986], ["P", 0.8528, 0.4651, 0.9506], ["O", 0.6013, 0.8303, 0.59], ["O", 0.1844, 0.3682, 0.5876], ["O", 0.4226, 0.9878, 0.6688], ["O", 0.9973, 0.0834, 0.9645], ["O", 0.9048, 0.6366, 0.9598], ["P", 0.2319, 0.5624, 0.9087], ["O", 0.334, 0.9926, 0.9281], ["O", 0.8703, 0.9075, 0.5794], ["Si", 0.71, 0.8362, 0.9408], ["O", 0.3285, 0.146, 0.7432], ["O", 0.3283, 0.1452, 0.5869], ["O", 0.5657, 0.177, 0.6299], ["O", 0.5392, 0.5214, 0.5843], ["O", 0.9559, 0.0937, 0.6179], ["O", 0.8068, 0.997, 0.93], ["O", 0.3279, 0.636, 0.9673], ["P", 0.4928, 0.0187, 0.9326], ["O", 0.6604, 0.0642, 0.6892], ["O", 0.1423, 0.4262, 0.8935], ["O", 0.8198, 0.6373, 0.6597], ["P", 0.6359, 0.3239, 0.6163], ["O", 0.3456, 0.5527, 0.7042], ["O", 0.5811, 0.8562, 0.8772], ["O", 0.3777, 0.9055, 0.8746], ["O", 0.5998, 0.1449, 0.9203], ["O", 0.823, 0.1635, 0.9646], ["P", 0.7117, 0.5582, 0.8015], ["P", 0.2905, 0.4026, 0.6891], ["O", 0.3309, 0.5227, 0.9263], ["O", 0.9106, 0.2864, 0.631], ["P", 0.2579, 0.5013, 0.6039], ["O", 0.5472, 0.0231, 0.5832], ["O", 0.766, 0.4314, 0.6276], ["O", 0.1856, 0.6544, 0.7179], ["P", 0.9109, 0.1262, 0.9467], ["O", 0.5117, 0.3626, 0.6214], ["O", 0.4686, 0.5104, 0.964], ["Si", 0.1304, 0.7349, 0.7359], ["O", 0.0841, 0.9119, 0.8793], ["O", 0.9951, 0.518, 0.6621], ["O", 0.2973, 0.9998, 0.6262], ["O", 0.082, 0.7841, 0.672], ["O", 0.0242, 0.686, 0.6246], ["O", 0.8718, 0.6054, 0.7946], ["P", 0.2276, 0.9599, 0.9503], ["P", 0.8711, 0.1696, 0.6136], ["O", 0.9956, 0.2448, 0.928], ["Si", 0.4409, 0.0207, 0.6383], ["P", 0.9375, 0.8107, 0.881], ["P", 0.7484, 0.7208, 0.6502], ["O", 0.9645, 0.4521, 0.9665], ["O", 0.6412, 0.6208, 0.627], ["P", 0.2432, 0.0931, 0.6127], ["O", 0.9638, 0.9153, 0.6885], ["O", 0.7144, 0.0413, 0.6195], ["P", 0.9503, 0.5364, 0.7806], ["O", 0.2169, 0.5048, 0.7782], ["O", 0.4724, 0.8763, 0.9194], ["O", 0.1702, 0.5136, 0.6254], ["O", 0.262, 0.8888, 0.7427], ["O", 0.0196, 0.7637, 0.7193], ["O", 0.8316, 0.8687, 0.8807], ["O", 0.2665, 0.0923, 0.9658], ["Si", 0.7228, 0.6263, 0.8452], ["O", 0.9864, 0.1769, 0.8793], ["O", 0.4603, 0.0605, 0.7149], ["Si", 0.1378, 0.5105, 0.6578], ["P", 0.0112, 0.6627, 0.595], ["O", 0.4988, 0.0023, 0.9625], ["P", 0.3164, 0.0321, 0.7277], ["Si", 0.9718, 0.6463, 0.6553], ["O", 0.8671, 0.1928, 0.584], ["P", 0.5824, 0.9431, 0.6031], ["O", 0.6138, 0.4944, 0.7803], ["O", 0.4417, 0.8341, 0.7025], ["O", 0.6358, 0.3031, 0.5866], ["O", 0.262, 0.6622, 0.6681], ["O", 0.0938, 0.9738, 0.6033], ["O", 0.0815, 0.9022, 0.9379], ["P", 0.5185, 0.5001, 0.6135], ["O", 0.2077, 0.2442, 0.9092], ["O", 0.0006, 0.5249, 0.5859], ["O", 0.1466, 0.7851, 0.5838], ["O", 0.2281, 0.2877, 0.7082], ["P", 0.5118, 0.9904, 0.6939], ["O", 0.3193, 0.6305, 0.5865], ["O", 0.2392, 0.5389, 0.8305], ["O", 0.7339, 0.6978, 0.8159], ["P", 0.1809, 0.5265, 0.8045], ["O", 0.1557, 0.3934, 0.6721], ["O", 0.8519, 0.4586, 0.9223], ["O", 0.6173, 0.6385, 0.8657]]}, "definitions": "The barrier for holes is the channel's valence edge less the insulator's, and that for electrons is the insulator's conduction edge less the channel's. By our own rule, the glass's valence edge passes over one filled level for every 20 anions, which in oxides usually puts it 0.2 to 0.7 eV under the highest, and with nitrogen can put it further. Its conduction edge passes over up to as many empty levels that are spread over fewer than ten atoms.", "notes_on_the_results": {"why_null": "Most of this design's stacks have no gap, so charge can cross their interfaces and pin the line-up. The mean barriers are left null, as are those of each stack with no gap."}, "run_times": ["r²SCAN and HSE06 on the channel's crystal (4 atoms): 11 s on 16 vCPUs (Intel Xeon).", "melt, quench and vibrations of the glass with PET-MAD, 6 runs (114 atoms): 2,326 to 2,442 s each on 4 vCPUs (AMD EPYC).", "r²SCAN relaxation of the glass in the DFT code, 5 runs (114 atoms): 423 to 877 s each on 16 vCPUs (AMD EPYC, Intel Xeon).", "levels of the glass in the DFT code, once with HSE06 and twice with dielectric-dependent PBE0, 5 runs (114 atoms): 280 to 1,039 s each on 16 vCPUs (AMD EPYC, Intel Xeon).", "r²SCAN relaxation of the glass in the DFT code, with no result: 3,830 s on 16 vCPUs (AMD EPYC).", "melt and quench of the insulator on the channel with PET-MAD, 10 runs (291 atoms): 1,271 to 1,742 s each on 16 vCPUs (AMD EPYC).", "r²SCAN relaxation of the stack in the DFT code, 10 runs (381 atoms): 767 to 1,424 s each on 16 vCPUs (Intel Xeon)."]}